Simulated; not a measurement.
{"formula": "LiLa2PtO6", "space_group": "P2_1/c", "property": "plasma frequency and Fermi velocity", "method": {"name": "r²SCAN", "program": "The DFT code and BoltzTraP2 26.3.1", "known_error": "In our tests on 28 metals, its plasma frequencies missed the measured ones by 13% in the median and were mostly too high, most of all in the magnets Fe and FeSn, at 1.7 and 2.6 times the measured."}, "notes": ["BoltzTraP2 interpolated the bands from 638 irreducible k-points. The sums over the Fermi surface are at 300 K, without spin–orbit coupling. The plasma frequency is Drude's, unscreened. All electrons are taken to have one mean free path λ, which isn't calculated. Correlations that make electrons heavier are left out.", "These are the figures of the magnetic order that is given, and can change much with that order.", "The remaining notes are on the crystal's structure and ground state.", "Without a U, r²SCAN can turn an insulating oxide or halide with moments into a metal.", "The magnetic orders were compared without spin–orbit coupling, which is strong on Pt, and can change which is lowest.", "r²SCAN can give a metal moments that are too large, or that the real one lacks, and can choose the wrong order."], "caution": "The crystal's structure or ground state is in some doubt; see the notes after the results.", "values": {"plasma_frequency_eV": 0.63, "rms_fermi_velocity_1e5_m_per_s": 0.79, "resistivity_times_mean_free_path_1e-16_ohm_m2": 110, "lowest_plasma_frequency_eV": 0.4, "highest_plasma_frequency_eV": 0.76, "resistivity_times_mean_free_path_along_best_axis_1e-16_ohm_m2": 82.2, "resistivity_times_mean_free_path_along_worst_axis_1e-16_ohm_m2": 224, "spin_polarisation_of_current_percent": -98}, "structure": {"cell": {"a": 5.55, "b": 5.688, "c": 9.571, "beta": 125.03}, "sites": [["Li", "2a", 0, 0, 0], ["La", "4e", 0.2373, 0.0518, 0.7481], ["Pt", "2d", 0.5, 0, 0.5], ["O", "4e", 0.1667, 0.2002, 0.4554], ["O", "4e", 0.2636, 0.7152, 0.4586], ["O", "4e", 0.3331, 0.0187, 0.2543]], "relaxed_in": "r²SCAN", "starting_structure": "a calculated one from the Alexandria database"}, "ground_state": {"method": "r²SCAN", "program": "dft", "energy_above_hull_meV_per_atom": 0, "magnetic_order": "ferromagnetic", "kind_of_order_is_decided_in_this_method": false}, "notes_on_the_results": {"notes": ["The plasma frequency is 0.76 eV along b, 0.67 at 6° from c and 0.40 at 6° from the normal to the bc plane, with a root mean square of 0.63.", "The resistivity times λ is 82.2 × 10⁻¹⁶ Ω m² along b, 94.4 at 5° from c and 224 at 5° from the normal to the bc plane, with a harmonic mean of 110.", "The mean plasma frequency is 0.06 eV for the majority spin and 0.63 eV for the minority spin, which add in squares. In these sums the two spins have 0.00 and 0.30 states per eV and atom. With one relaxation time, the current's spin polarisation is 98%, in favour of the minority spin.", "The remaining notes are on the crystal's structure and ground state.", "The magnetic order is undecided, since the lowest states are too close to rank with confidence."]}, "run_times": {"this_property": ["r²SCAN single point with band energies, 5 runs (20 atoms, 448 k-points, spin-polarised): from 85 s (bands at 638 k-points) to 2.9 min (bands at 88 k-points) on 16 vCPUs (Intel Xeon), summing to 9.6 min.", "BoltzTraP2, band interpolation and Boltzmann transport, 3 runs (20 atoms, 10 bands): from 3 s (88 irreducible k-points) to 5 s (638 irreducible k-points) on 4 vCPUs (AMD EPYC), summing to 12 s.", "Together these used 2.6 vCPU-hours."]}}